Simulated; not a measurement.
{"formula": "Y2Ni2Au", "space_group": "Cmmm", "property": "Mössbauer parameters", "of": {"nucleus": "197Au"}, "method": {"name": "r²SCAN", "program": "dft", "known_error": "Those of linear gold(I) were 11 to 38% too small, and those of square-planar gold(III) up to 1.9 mm/s off, most of all where the measured one is near zero."}, "notes": ["Spin–orbit coupling is left out, which can move the gradients at and beside Au. In our tests it moved some heavy elements' by next to nothing, and Bi's in Bi₂Se₃ by over half.", "The line was fitted to shifts from −1.47 to +2.45 mm/s, so one outside that range may be further off."], "values": {"sites": {"Au": {"isomer_shift_mm_per_s": null, "quadrupole_splitting_mm_per_s": -3.26, "Vzz_1e21_V_per_m2": -30.6, "asymmetry": 0.19, "Vzz_axis": "along b (towards a neighbouring Ni)"}}}, "structure": {"cell": {"a": 3.803, "b": 13.628, "c": 3.67}, "sites": [["Y", "4i", 0, 0.13, 0], ["Ni", "4j", 0, 0.3009, 0.5], ["Au", "2c", 0.5, 0, 0.5]], "relaxed_in": "r²SCAN", "starting_structure": "a calculated one from the Alexandria database"}, "ground_state": {"method": "r²SCAN", "program": "dft", "energy_above_hull_meV_per_atom": 17, "magnetic_order": "none"}, "notes_on_the_results": {"notes": ["The parameters are for atoms at rest. Velocities are for the γ ray of 77.3 keV. The splitting has the sign of eQVzz, for the ground level's tabulated quadrupole moment Q of +547 mb (Stone, IAEA, INDC(NDS)-0833, 2021).", "At Au the isomer shift comes out as +5.52 mm/s.", "By Löwdin's projections in the DFT code, Au's d orbitals hold 9.62 electrons, and dxy + dx²−y² − (dxz + dyz)/2 − dz² is +0.04, with z along the axis of Vzz. These counts move charge from anions to cations, so they compare only between sites with like neighbours, and to about 0.03 electron. A positive imbalance makes Vzz more positive, but uneven p orbitals, which aren't counted, often outweigh it.", "The isomer shift is against a source in Pt, from the density at the nucleus by a straight line that is fitted to the measured shifts of 12 sites. It misses those by nearly a fifth of their range, so the shift isn't given as a value."]}, "run_times": {"this_property": ["r²SCAN single point with electric field gradients (5 atoms, 3,960 k-points): 34 s on 4 vCPUs (AMD EPYC).", "r²SCAN single point with electric field gradients on a coarser k-mesh as a check (5 atoms, 1,944 k-points): 45 s on 4 vCPUs (Intel Xeon).", "r²SCAN single point (5 atoms, 896 k-points): 37 s on 4 vCPUs (AMD EPYC).", "Together these used 7.7 vCPU-minutes."]}}